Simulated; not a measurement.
{"formula": "Na3PaF7", "space_group": "Cm", "property": "magnetic ground state among collinear orders", "method": {"name": "r²SCAN", "program": "dft", "known_error": "On compounds of Ce, Yb and the actinides in our tests, it told rightly whether a magnet has a net moment or is an antiferromagnet in 29 of 41, and gave moments to 30 of 43 that have no magnetic order. Its competing phases and elements may have used any of our builds. Put on one zero, their energies agreed within 0.13 meV per atom in nine of ten, but about one magnetic run in fifty ended in another state."}, "notes": ["The moments are spins alone, and a site's is that within a sphere whose radius is about 0.4 of its atom's shortest bond.", "The values with spin–orbit coupling rest on a further run, with no atom moved and the spins started along c. All the others leave it out.", "Few compounds of Pa have been made, so a missing competing phase is likelier than usual.", "A partly filled 5f shell has several states in r²SCAN, and a calculation can end in one that is up to 0.1 eV per atom above the lowest, with another gap and another ranking of the magnetic orders.", "The moments on protactinium are the spins alone, without the orbital moment, which opposes the spin and is usually as large or larger. The real moments on protactinium, and their order, may be quite different, or they may vanish.", "r²SCAN puts the filled 5f levels of protactinium too high and the empty ones too low, so the real gap may be much wider than r²SCAN's, as it was by 1.5 to 2 eV in our tests of three dioxides.", "With spin–orbit coupling a gap in r²SCAN is usually too narrow, so it needn't be nearer the real one than the gap without."], "caution": "Some of these results are doubtful; see the notes after them.", "values": {"magnetic_order": "ferromagnetic", "kind_of_order_is_decided_in_this_method": false, "net_moment_μB_per_formula_unit": 1.0, "magnetisation_T": 0.069, "site_moments_μB": {"Pa": 0.77}, "with_spin_orbit": {"sizes_of_spin_moments_μB": {"Pa": 0.72}, "net_spin_moment_μB_per_formula_unit": 0.94}, "without_it_on_the_same_k_points": {"sizes_of_spin_moments_μB": {"Pa": 0.77}, "net_spin_moment_μB_per_formula_unit": 1.0}}, "structure": {"cell": {"a": 7.798, "b": 7.989, "c": 6.58, "beta": 125.06}, "sites": [["Na", "2a", 0, 0, 0], ["Na", "4b", 0.025, 0.2707, 0.5835], ["Pa", "2a", 0.4822, 0, 0.0488], ["F", "2a", 0.1233, 0, 0.7599], ["F", "2a", 0.3583, 0, 0.2868], ["F", "2a", 0.6652, 0, 0.8818], ["F", "4b", 0.1759, 0.3055, 0.3279], ["F", "4b", 0.39, 0.241, 0.8287]], "relaxed_in": "r²SCAN", "starting_structure": "a calculated one from the Alexandria database"}, "ground_state": {"method": "r²SCAN", "program": "dft", "energy_above_hull_meV_per_atom": 40}, "notes_on_the_results": {"notes": ["The lowest orders that were compared lie within 1 meV per magnetic atom of each other, so in this method the crystal would order only below about 10 K, if at all, unless other pairs of spins couple more strongly.", "The magnetic order is undecided, since the lowest states are too close to rank with confidence. One of them has opposed spins and no net moment, and the values are for another.", "This is the lowest state found from seven collinear starts. With the full k-points, and relaxed only where that promised a gain, the best other state, in which the share of Pa–Pa pairs that are opposed is all at 5.58 Å and none at 6.58 Å, lies within 0.1 meV per Pa of it."]}}